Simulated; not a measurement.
{"formula": "Zr5Fe4Ag", "space_group": "P4/mmm", "property": "relaxed structure and formation energy", "method": {"name": "r²SCAN", "program": "dft", "known_error": "On magnetic metals in our tests, it missed measured formation enthalpies by 0.08 eV per atom and volumes by 2% on average. Its competing phases and elements may have used any of our builds. Put on one zero, their energies agreed within 0.13 meV per atom in nine of ten, but about one magnetic run in fifty ended in another state."}, "notes": ["The hull is built from a list of measured and predicted phases of these elements, in the same method. Most of those were relaxed by a learned potential and then loosely by DFT, which in a few left the potential's cell as it was.", "In our tests the cohesive energies of 22 transition metals missed by 0.4 eV per atom on average, and a compound carries its elements' errors in proportion.", "The states at the Fermi level are averaged over about 0.1 eV.", "A label such as Zr1 counts that element's sites, in the structure's order.", "The formation energy is relative to ω-Zr (lower in r²SCAN than its usual form), ferromagnetic bcc Fe and fcc Ag.", "Our list of phases has no other structure of this formula, so none was compared.", "r²SCAN puts the magnetic metals Cr, Fe and Co too low in energy beside many of their compounds, so one that has been made can seem unstable, most of all where that element is among its competing phases. In our tests, the formation energies of CoSb, Co₂P, Zr₂Co, HfCo₂, FeGe, FeSi and Cr₃Si lay about 0.1 to 0.2 eV per atom above measured ones, but those of Pt's alloys with Cr or Fe (CrPt₃, FePt, FePt₃ and Fe₃Pt) lay about as far below.", "r²SCAN can give a metal moments that are too large, or that the real one lacks, and can choose the wrong order."], "caution": "Some of these results are doubtful; see the notes after them.", "values": {"formation_energy_eV_per_atom": -0.038, "energy_above_hull_meV_per_atom": 111, "cohesive_energy_eV_per_atom": 5.04, "band_gap_eV": 0.0, "states_at_fermi_level_per_eV_per_atom": 0.54, "unenhanced_sommerfeld_coefficient_mJ_per_K2_per_mol_of_atoms": 1.27, "density_g_per_cm3": 7.66, "volume_Å3_per_atom": 17.08, "magnetic_order": "antiferromagnetic", "kind_of_order_is_decided_in_this_method": false, "net_moment_μB_per_formula_unit": 0.0, "dimensions_of_bonding": 3, "is_polar": false, "nearest_neighbours_Å": {"Zr–Fe": 2.73, "Zr–Ag": 3.04}, "neighbours": {"Zr1": "8 Fe at 2.76 Å and 6 Zr (2 at 3.14 and 4 at 3.20 Å)", "Zr2": "8 Fe (4 at 2.75 and 4 at 2.79 Å) and 6 Zr (1 at 3.14, 1 at 3.15 and 4 at 3.20 Å)", "Zr3": "4 Fe at 2.73 Å, 4 Ag at 3.04 Å and 5 Zr (1 at 3.15 and 4 at 3.20 Å)", "Fe1": "8 Zr (4 at 2.75 and 4 at 2.76 Å) and 6 Fe (1 at 3.16 and 5 at 3.20 Å)", "Fe2": "8 Zr (4 at 2.73 and 4 at 2.79 Å) and 5 Fe at 3.20 Å", "Ag": "8 Zr at 3.04 Å and 4 Ag at 3.20 Å"}, "shortest_distances_of_other_pairs_Å": {"Fe–Ag": 3.54}, "lowest_mixture_of_other_formulas": [{"formula": "ZrFe2", "space_group": "Fd-3m", "share_of_atoms": 0.6, "formation_energy_eV_per_atom": -0.199, "structure_is_from": "the Materials Project"}, {"formula": "Zr2Ag", "space_group": "I4/mmm", "share_of_atoms": 0.3, "formation_energy_eV_per_atom": -0.097, "structure_is_from": "the Materials Project"}, {"formula": "Zr", "share_of_atoms": 0.1}], "energy_above_that_mixture_meV_per_atom": 111}, "structure": {"cell": {"a": 3.205, "c": 16.629}, "sites": [["Zr", "1a", 0, 0, 0], ["Zr", "2g", 0, 0, 0.189], ["Zr", "2g", 0, 0, 0.3785], ["Fe", "2h", 0.5, 0.5, 0.0949], ["Fe", "2h", 0.5, 0.5, 0.2873], ["Ag", "1d", 0.5, 0.5, 0.5]], "relaxed_in": "r²SCAN", "before_relaxation": {"source": "a guess, made by putting other elements into a known structure and scaling its cell", "space_group": "P4/mmm", "cell": {"a": 3.196, "c": 16.354}, "sites": [["Zr", "1a", 0, 0, 0], ["Zr", "2g", 0, 0, 0.1962], ["Zr", "2g", 0, 0, 0.3923], ["Fe", "2h", 0.5, 0.5, 0.0981], ["Fe", "2h", 0.5, 0.5, 0.295], ["Ag", "1d", 0.5, 0.5, 0.5]]}}, "notes_on_the_results": {"notes": ["DFT reaches this structure both by itself and after a learned potential has taken the relaxation's first steps. No distortion of lower symmetry was looked for, except any that an order of spins or orbitals brings, so the crystal may be unstable against one.", "The magnetic order is undecided, since the lowest states are too close to rank with confidence."]}, "run_times": {"relaxation_and_ground_state": ["The learned potential PET-OMat, first guess at the structure, which DFT may not use (10 atoms): 15 s on 4 vCPUs (AMD EPYC).", "r²SCAN single point, 5 runs (10 atoms, spin-polarised): from 22 s (50 k-points) to 89 s (288 k-points, light settings) on 4 vCPUs (AMD EPYC), summing to 4.2 min.", "r²SCAN relaxation, 7 runs (spin-polarised): from 22 s (10 atoms, 256 k-points, 5 steps) to 71 s (20 atoms, 242 k-points, 4 steps) on 16 vCPUs (AMD EPYC), summing to 4.9 min.", "r²SCAN relaxation (10 atoms, 98 k-points, spin-polarised, 5 steps): 29 s on 4 vCPUs (AMD EPYC).", "r²SCAN single point, 17 runs (10 atoms): from 11 s (288 k-points, light settings) to 1.8 min (484 k-points, spin-polarised) on 4 vCPUs (AMD EPYC), summing to 12 min.", "r²SCAN single point, 28 runs (spin-polarised): from 14 s (20 atoms, 144 k-points, light settings) to 74 s (40 atoms, 108 k-points, light settings) on 16 vCPUs (AMD EPYC), summing to 12 min.", "r²SCAN single point with band energies (10 atoms, 484 k-points, bands at 145 k-points, spin-polarised): 36 s on 16 vCPUs (AMD EPYC).", "Together these used 5.8 vCPU-hours."]}}